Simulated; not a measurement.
{"formula": "AlP", "space_group": "F-43m", "property": "relaxed structure and ground state", "method": {"name": "LDA", "program": "dft", "in_general": "The crystal is relaxed with density functional theory in a plane-wave PAW code, using LDA, the local density approximation, with spin. DFT starts from a learned potential's guess (PET-MAD or PET-OMat) where that lies near the starting structure, and from the starting structure too where the guess goes far. A few collinear magnetic orders are tried wherever a moment survives, and the relaxation keeps the starting symmetry unless such an order lowers it. All this is at 0 K, for perfectly ordered crystals, without zero-point energy, spin–orbit coupling, a Hubbard U or long-range dispersion forces.", "caveats": ["Its PAW files were made for PBE, and in tests two programs' LDA formation energies typically differed by 0.01 eV per atom, and by 0.02 in oxides."]}, "structure": {"cell": {"a": 5.434}, "sites": [["Al", "4a", 0, 0, 0], ["P", "4c", 0.25, 0.25, 0.25]], "relaxed_in": "LDA", "starting_structure": "a measured one from the Crystallography Open Database", "before_relaxation": {"space_group": "F-43m", "cell": {"a": 5.451}, "sites": [["Al", "4a", 0, 0, 0], ["P", "4c", 0.25, 0.25, 0.25]]}}, "values": {"volume_Å3_per_atom": 20.06, "density_g_per_cm3": 2.4, "formation_energy_eV_per_atom": -0.604, "band_gap_eV": 1.42, "least_direct_gap_eV": 3.23, "magnetic_order": "none"}, "measured": ["Measured at an unlisted temperature: a = 5.451 Å (Wyckoff, Crystal Structures, volume 1, 1963; COD 9008831). That cell is probably in the old kX units, and so may be 0.2% too short. The relaxed volume is 0.9% smaller."], "notes_on_the_results": {"notes": ["Relaxed AlP: space group F-43m, 2 atoms in the primitive cell, 20.06 Å³ per atom, 2.40 g/cm³", "Neighbours: Al has 4 P at 2.35 Å [AlP₄ tetrahedron]. P has 4 Al at 2.35 Å. The shortest Al–Al distance is 3.84 Å.", "Formation energy: −0.604 eV per atom, from fcc Al (space group Fm-3m) and black P (space group Cmce; measured enthalpies start from red P or else from white P, which lies higher).", "Magnetism: no moments survive from a start with parallel spins.", "Band gap (LDA): 1.42 eV, indirect, from Γ to X. The least direct gap is 3.23 eV, at Γ."]}, "run_times": {"this_calculation": ["The learned potential PET-MAD, first guess at the structure, which DFT may not use (2 atoms): 13 s on 4 vCPUs (AMD EPYC).", "LDA single point, 2 runs (2 atoms): 1 s (6×6×6 k-mesh, spin-polarised) and 1 s (1,024 k-points) on 4 vCPUs (Intel Xeon).", "LDA relaxation (2 atoms, 6×6×6 k-mesh, 4 steps): 3 s on 4 vCPUs (Intel Xeon).", "LDA single point with band energies, 4 runs (2 atoms, 6×6×6 k-mesh): from 1 s (bands at 68 k-points) to 1 s (bands at 11 k-points) on 4 vCPUs (Intel Xeon), summing to 4 s.", "Together these used 88 vCPU-seconds."]}}